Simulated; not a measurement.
{"formula": "K3BaI4", "space_group": "P6_3/mmc", "property": "magnetic ground state among collinear orders", "method": {"name": "r²SCAN+rVV10", "program": "dft", "known_error": "On insulators without a U in our tests, it told rightly whether a magnet has a net moment or is an antiferromagnet in 124 of 135, missed measured ordered moments by 0.4 μB on average, and gave an order to 9 of 22 that really have none. Its competing phases and elements may have used any of our builds. Put on one zero, their energies agreed within 0.13 meV per atom in nine of ten, but about one magnetic run in fifty ended in another state."}, "notes": ["The moments are spins alone, and a site's is that within a sphere whose radius is about 0.4 of its atom's shortest bond.", "The values with spin–orbit coupling rest on a further run, with no atom moved and the spins started along c. All the others leave it out."], "caution": "Some of these results are doubtful; see the notes after them.", "structure": {"cell": {"a": 4.821, "c": 34.088}, "sites": [["K", "2a", 0, 0, 0], ["K", "4f", "1/3", "2/3", 0.6222], ["Ba", "2c", "1/3", "2/3", 0.25], ["I", "4e", 0, 0, 0.1826], ["I", "4f", "1/3", "2/3", 0.0612]], "relaxed_in": "r²SCAN+rVV10", "starting_structure": "a calculated one from the Alexandria database"}, "values": {"magnetic_order": "ferromagnetic", "kind_of_order_is_decided_in_this_method": false, "net_moment_μB_per_formula_unit": 1.0, "magnetisation_T": 0.034, "site_moments_μB": {"Ba": 0.24}, "with_spin_orbit": {"sizes_of_spin_moments_μB": {"Ba": 0.24}, "net_spin_moment_μB_per_formula_unit": 1.0}, "without_it_on_the_same_k_points": {"sizes_of_spin_moments_μB": {"Ba": 0.24}, "net_spin_moment_μB_per_formula_unit": 1.0}, "list_of_orders": [{"order": "spins opposed in all of the Ba–Ba pairs at 17.27 Å", "energy_meV_per_magnetic_atom": -0.1}, {"order": "spins opposed in half of the Ba–Ba pairs at 17.27 Å", "energy_meV_per_magnetic_atom": 0.0}, {"order": "parallel spins", "energy_meV_per_magnetic_atom": 0}, {"order": "no moments", "energy_meV_per_magnetic_atom": 242}]}, "ground_state": {"method": "r²SCAN+rVV10", "program": "dft", "energy_above_hull_meV_per_atom": 5}, "notes_on_the_results": {"notes": ["By their coarse meshes of k-points, the list's energies can be several meV off.", "The magnetic order is undecided, since the lowest states are too close to rank with confidence. One of them has opposed spins and no net moment, and the values are for another.", "This is the lowest state found from seven collinear starts. The list's distances and energies, per Ba, are from rougher runs with fewer k-points, on the structure relaxed from parallel spins. With the full k-points, and relaxed only where that promised a gain, the best other state lies within 0.1 meV per Ba of it. Most of the moment lies outside the spheres of the atoms that count as magnetic, so these energies aren't couplings between those atoms' spins. The gap depends on the order: in r²SCAN+rVV10 and on the same k-points, another state, with opposed spins and no net moment, has a gap that is 0.10 eV wider. In the list, the state at +242 is a metal.", "In r²SCAN+rVV10, a gap as narrow as this crystal's is often half the real one, or less."]}}